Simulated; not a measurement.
{"formula": "Zn4MnSe5", "space_group": "R3m", "property": "lattice thermal conductivity", "of": {"temperature_K": 600}, "method": {"name": "the phonons' Boltzmann equation with three-phonon, four-phonon and isotope scattering but none by spins, and wave-like tunnelling between branches, on forces from r²SCAN", "program": "The DFT code, phono3py 4.13 and FourPhonon 1.3, with our own scripts for the force constants", "known_error": "In our tests near 300 K, some in PBEsol, crystals that were too anharmonic for this method or had imaginary modes came out at 0.3 to 4 times the measured value."}, "notes": ["The crystal is taken as perfectly ordered, and any mixing of its elements on one kind of site, as in a solid solution, would usually lower the conductivity, and greatly if their masses differ widely.", "An element's sites are numbered in the order in which the structure lists them.", "Wavevectors q are in the reciprocal axes of the conventional cell.", "The remaining notes are on the crystal's structure and ground state.", "r²SCAN can choose the wrong magnetic order, or give one to a crystal that really has none."], "caution": "Some of these results are doubtful; see the notes after them.", "values": {"conductivity_W_per_m_K": null}, "structure": {"cell": {"a": 4.022, "c": 49.624}, "sites": [["Zn", "3a", 0, 0, 0], ["Zn", "3a", 0, 0, 0.1972], ["Zn", "3a", 0, 0, 0.399], ["Zn", "3a", 0, 0, 0.7981], ["Mn", "3a", 0, 0, 0.5983], ["Se", "3a", 0, 0, 0.1477], ["Se", "3a", 0, 0, 0.3496], ["Se", "3a", 0, 0, 0.5471], ["Se", "3a", 0, 0, 0.7487], ["Se", "3a", 0, 0, 0.9505]], "relaxed_in": "r²SCAN", "starting_structure": "a calculated one from the Alexandria database"}, "ground_state": {"method": "r²SCAN", "program": "dft", "energy_above_hull_meV_per_atom": 6, "magnetic_order": "antiferromagnetic"}, "notes_on_the_results": {"notes": ["The conductivity isn't settled, since in displacements as large as thermal motion's at 600 K the cubic forces are 30.9% of the harmonic ones, and we trust force constants of the lattice at rest only up to 30%. Its phonons' widths are on average 3.2% of their frequencies. The fitted force constants give no imaginary phonon.", "The solution itself came to 5.04 W/(m K), as a mean over directions. That and the figures below may be far off, and count as no values. In our tests, crystals that were too anharmonic mostly came out at 0.4 to 0.9 times their measured conductivities, but CuI at 4 times. The force constants were fitted to the forces in 36 randomly displaced supercells, with Born charges found by perturbation theory with PBEsol+U, on the crystal as relaxed in that, with a U of 3.9 eV on Mn.", "By direction, the solution came to 5.44 W/(m K) in the plane of a and b, and 4.24 along c.", "The forces are those of the antiferromagnetic state that was calculated, at 0 K. Its spins then have less symmetry than the crystal, so the fit averages the force constants over their domains, and misses the harmonic forces by 1.7%. Heat that the spins carry is left out, and so is their scattering of phonons. That scattering would lower the lattice's part, above all where the spins are disordered. In our test at 300 K, MnF₂, MnO and MnTe, and NiO and Fe₂O₃ with a U, came out at 0.7 to 1.4 times their measured conductivities, but Cr₂O₃ at 3.4 times.", "The heat capacity is 1.76 MJ/(m³ K). In displacements as large as classical thermal motion's, the cubic forces are 31% of the harmonic ones. The strongest bonds set that figure, which says little of a loosely held atom. Over all the modes, most of which carry little heat, the phonons' widths are on average 3.2% of their frequencies, and would be 1.4% without four-phonon scattering. Four-phonon collisions make 28% of the scattering of those that carry the heat.", "Half of the heat is carried by phonons below 42 cm⁻¹, and nine tenths below 97, in a spectrum that reaches 253. Half is carried by free paths of over 51 nm, in modes that hold 1.3% of the heat capacity. Half is carried by phonons that are faster than 2.2 km/s, and half by those that live longer than 20 ps. These medians follow whichever modes still carry the heat, so more scattering can raise them.", "By frequency, in steps of 20 cm⁻¹ from zero, the shares of the heat are 11, 38, 19, 14, 8, 4 and 2%, with 4% above 140. By branch, counted from the lowest at each wavevector, the first 6 carry 20, 19, 13, 5, 8 and 4%, and the other 24 together 30%.", "These are the 8 modes with the largest shares of the heat on this mesh of 867 wavevectors, each with its number of equivalent wavevectors, its frequency, speed and lifetime, and their joint share: branch 3 at q = (1/17, 0, 0), ×6, 25 cm⁻¹, 4.5 km/s, 68 ps, 5.7%; branch 2 at q = (1/17, 0, 0), ×6, 13 cm⁻¹, 2.3 km/s, 170 ps, 3.8%; branch 1 at q = (1/17, 0, 0), ×6, 11 cm⁻¹, 2.1 km/s, 150 ps, 2.9%; branch 5 at q = (0, 1/17, 1), ×6, 39 cm⁻¹, 4.1 km/s, 34 ps, 2.4%; branch 1 at q = (1/17, 1/17, 1), ×12, 26 cm⁻¹, 2.5 km/s, 50 ps, 2.1%; branch 2 at q = (1/17, 1/17, 1), ×12, 28 cm⁻¹, 2.4 km/s, 48 ps, 1.8%; branch 5 at q = (0, 0, 1), a wave that triples the cell, ×2, 33 cm⁻¹, 4.7 km/s, 39 ps, 1.8%; branch 2 at q = (1/17, 0, 1), ×6, 21 cm⁻¹, 2.4 km/s, 61 ps, 1.6%. The modes nearest Γ also stand for the longer waves that the mesh misses, so their shares, and those of the lowest frequencies, depend on the mesh. The four-phonon rates are sampled at random, so the lifetime and share of a mode that is scattered mostly that way can be far off.", "It would be 45% higher without four-phonon scattering, 1% higher with one isotope of each element, and 1% lower by relaxation times, which treat every collision as resisting the flow. Tunnelling between modes gives 4% of it, or 0.23 W/(m K), which is left out of the shares of the heat above. Our own correction for the longest sound waves, which phono3py's mesh samples poorly, gives 10% of the conductivity. In grains of 100 nm, whose walls scatter every phonon, it is 3.21 W/(m K), or 64% as much. That includes 0.22 W/(m K) of tunnelling, which was calculated again with the walls' scattering added to the modes' widths. Of the heat in those grains, tunnelling aside, half is carried below 56 cm⁻¹ and nine tenths below 116, and the lowest three branches carry 40%. With tunnelling, the conductivity within such a grain is 3.54 W/(m K) along a, 3.54 along b and 2.55 along c. Tunnelling isn't calculated again for the mean values without four-phonon scattering and with one isotope of each element, but is held at 0.23 W/(m K).", "By the fitted force constants, the lowest optical mode at Γ is 34 cm⁻¹, moving the atoms mostly perpendicular to c, with 53% of its kinetic energy on Se (16% on Se2 and 16% on Se3) and 41% on Zn (15% on Zn2 and 15% on Zn1); and the lowest mode of the waves that double the cell, at q = (0, 0, 3/2), is 17 cm⁻¹, moving the atoms mostly perpendicular to c, with 54% of its kinetic energy on Se (18% on Se4 and 15% on Se1) and 45% on Zn (15% on Zn3 and 13% on Zn4). Under 40 cm⁻¹ the fit can be off by tens of cm⁻¹, and can hide a weak instability. A mode can be low because its atoms are heavy, so these shares needn't show which atom is held most loosely.", "A separate calculation of its harmonic spectrum, by frozen waves, found no imaginary mode at its own wavevectors.", "The remaining notes are on the crystal's structure and ground state.", "A non-collinear magnetic order, of which none was calculated, is likely to be lower.", "In its magnetic order, a distortion shifts atoms by up to 0.02 Å, which is averaged out in the structure that is given.", "Without a U, the gap in r²SCAN of a compound with moments on an open d shell can be several times too narrow."]}, "run_times": {"this_property": ["Drawing of randomly displaced supercells: 3 s on 4 vCPUs (Intel Xeon).", "r²SCAN single point, 40 runs (spin-polarised): from 42 s (120 atoms, 2 k-points) to 22 min (200 atoms, 2×2×2 k-mesh) on 16 vCPUs, summing to 2.4 h.", "PBEsol+U single point, 2 runs (40 atoms, spin-polarised): 33 s (12 k-points) and 45 s (48 k-points) on 16 vCPUs.", "PBEsol+U relaxation (40 atoms, 12 k-points, spin-polarised, 5 steps): 46 s on 16 vCPUs (Intel Xeon).", "PBEsol+U single point with band energies, 2 runs (40 atoms, 48 k-points, spin-polarised): 2.4 min (bands at 30 k-points) and 2.7 min (bands at 5 k-points) on 16 vCPUs (Intel Xeon).", "PBEsol+U DFPT permittivity and Born charges with their ground state (40 atoms, 25 k-points, 128-point k-mesh for the field's response in a reduced basis, spin-polarised): 58 min on 32 vCPUs (Intel Xeon).", "phono3py and FourPhonon, phonon Boltzmann transport with three-phonon scattering and randomly sampled four-phonon processes, after a fit of force constants to given forces (10 atoms, 867 three-phonon q-points): 3.0 min on 16 vCPUs (AMD EPYC).", "Together these used 72 vCPU-hours."]}}